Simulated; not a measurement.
{"formula": "Zn2P2Se6", "space_group": "R-3", "property": "refractive index and optical absorption", "method": {"name": "r²SCAN+rVV10 by independent particles, moved to HSE06's gap, without excitons, local fields, phonons or spin–orbit coupling", "program": "dft", "known_error": "In our tests on 54 crystals with direct gaps over 1.2 eV, it missed the refractive index measured below the gap by 3% on average, while Abbe numbers were about a quarter too high, and absorption near the edge was often only half the measured."}, "notes": ["Local fields would lower the index and the absorption most for light polarised perpendicular to its layers. In our tests on four layered semiconductors, that index less the one within the layers was 0.2 to 0.6 too high, so a large birefringence may be half the real one, and a small one many times too small or of the wrong sign.", "The onsets share the error of HSE06's gap. In our tests on 150 semiconductors to which it gave 1 to 4 eV, HSE06 missed the measured gap by 0.3 eV on average, and was up to about 1 eV too narrow in ionic ones.", "The remaining notes are on the crystal's structure and ground state.", "The gap in r²SCAN+rVV10 is typically 20 to 30% too narrow, by our tests."], "caution": "The crystal's structure or ground state is in some doubt; see the notes after the results.", "structure": {"cell": {"a": 6.277, "c": 20.019}, "sites": [["Zn", "6c", 0, 0, 0.1675], ["P", "6c", 0, 0, 0.4445], ["Se", "18f", 0.0035, 0.3313, 0.917]], "relaxed_in": "r²SCAN+rVV10", "starting_structure": "a calculated one from the Open Quantum Materials Database"}, "values": {"refractive_index_at_long_wavelengths": 2.8, "electronic_permittivity": 7.83, "refractive_index_at_589_nm": 3.06, "refractive_index_at_589_nm_by_polarisation": {"across c": 3.25, "along c": 2.62}, "birefringence_at_long_wavelengths": 0.477, "birefringence_at_589_nm": 0.627, "abbe_number": null, "onset_of_direct_absorption_at_1_per_μm_eV": 2.73, "onset_above_band_gap_eV": 0.51, "onset_of_direct_absorption_at_10_per_μm_eV": 3.2, "direct_absorption_at_589_nm_per_μm": 0, "efficiency_of_an_ideal_solar_cell_0.5_μm_thick_by_direct_absorption_percent": 7.2}, "ground_state": {"method": "r²SCAN+rVV10", "program": "dft", "energy_above_hull_meV_per_atom": 0, "magnetic_order": "none"}, "notes_on_the_results": {"notes": ["Every transition is moved up by 0.53 eV, which makes the least direct gap 2.50 eV, as in HSE06. The band gap in HSE06 is 2.22 eV, and without phonons nothing is absorbed between the two.", "The transition across r²SCAN+rVV10's least direct gap, at Γ, is forbidden or nearly so: its Kane energy 2|p|²/m is under 0.01 eV. The first transition at that point whose mean Kane energy is 1 eV or more lies 0.45 eV higher.", "Some polarisation reaches 1 per μm at 2.70 eV, and at 3.11 eV all of them do, a spread of 0.41 eV. By axis, it is first reached at 2.70 eV across c and 3.11 eV along c.", "Up to 9 eV, the mean ε₂, smoothed, has peaks of 13 at 4.4 eV, 10 at 5.3 eV and 10 at 7.5 eV.", "The mean index rises by 0.2674 from 656 to 486 nm, for an Abbe number of 7.7, which doesn't count, since the crystal absorbs at or near those wavelengths.", "Sunlight (AM1.5G) offers 10.2 mA/cm² above the band gap of 2.22 eV, of which a film 500 nm thick on a mirror, with no reflection at its front, absorbs 4.1 by direct transitions. With only the radiative loss of a perfect absorber with that gap, a film's efficiency would be 7.2%.", "The remaining notes are on the crystal's structure and ground state.", "Learned potentials relaxed some other structures of this formula and put them higher, and DFT didn't calculate them, so one may still be lower."]}, "run_times": {"this_property": ["HSE06 single point with band energies (10 atoms, 50 k-points, bands at 7 k-points): 30 s on 16 vCPUs (AMD EPYC).", "r²SCAN+rVV10 single point with independent-particle optics, 2 runs (10 atoms, 81 k-points): 29 s (1 k-point for the optics, 18 empty bands) and 5.1 min (43 empty bands) on 4 vCPUs (AMD EPYC).", "Together these used 30 vCPU-minutes."]}}